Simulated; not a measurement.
{"formula": "HfO2", "space_group": "Pca2_1", "property": "a dopant's or impurity's charge states, levels and formation energy", "of": {"defect": "As on Hf's site"}, "series": ["Guests on Hf's site in HfO2 (Pca2_1)", "As on Hf's site in different crystals"], "results": {"r²SCAN": {"method": {"name": "r²SCAN supercell at one k-point, searched from several starting structures in PBEsol, with more supplied afterwards, corrected for its size, and set against HSE06's band edges, with the energies of the states that are stable or nearly so from a larger supercell of 192 atoms", "program": "VASP 6.6.1 for the supercells and the alignment of the band edges, and our DFT code for the host's permittivities, gap in HSE06 and competing phases, with our own scripts for the search, the relaxations and the size correction", "known_error": "As it's run here, 16 levels of single donors were 0.12 eV from measured ones on average, or 39% of their mean depth. It gave no value for 4 more, which may be the harder ones. The tests of the method as it's run here weren't blind: the calculation, and our rules for which values count, were refined after results on those cases had been seen, though nothing was fitted to them. With earlier builds and no larger supercell, a blind test missed our pass mark on 20 donors, whose depths were 0.15 eV from measured ones on average (75% of the mean depth). Formation energies were checked only for 8 interstitial 3d metals in Si, and were 0.43 eV (16%) from measured ones on average, and mostly too low.", "formation_energies": "They are VASP's, all lowered by 0.14 eV, which is our DFT code's difference from it on single points at a charge of −1, each with its own elements. That is because VASP's PAW files here are lighter. At a charge of −5 the shifted energy still lies about 0.14 eV below our DFT code's."}, "values": {"host_band_gap_in_HSE06_eV": 6.08, "stable_charges": [1, -1, -3], "further_charges_may_be_stable": true, "transition_levels": [{"charges": "+1/-1", "above_valence_band_eV": 2.41, "below_conduction_band_eV": 3.68}, {"charges": "-1/-3", "above_valence_band_eV": 4.68, "below_conduction_band_eV": 1.4}], "formation_energy_with_fermi_level_at_valence_band_top_eV": {"+1": -0.84, "0": 1.91, "-1": 3.97, "-2": 9.06, "-3": 13.34}, "formation_energy_with_fermi_level_in_mid_gap_eV": 0.93, "growth_for_these_energies": {"favours_the_defect": "most", "chemical_potentials_from_elements_at_0_K_eV": {"As": -0.67, "Hf": -8.02}, "in_equilibrium_with": ["solid As₂O₃ from the Materials Project", "solid Hf₂O(AsO₄)₂ (structure by analogy)"]}, "capture_of_a_carrier": {"charge_before": 1, "captures": "electron", "zero_phonon_line_eV": 3.34, "mean_phonon_energy_meV": 55, "huang_rhys_factor": 38.4, "classical_barrier_to_nonradiative_capture_eV": 0.18, "emission_peak_if_radiative_eV": 1.24, "emission_width_at_300_K_eV": 0.9}}, "bader_charges": {"method": "Bader's partition of r²SCAN's density in our DFT code, on VASP's structures and spins, in units of e. They are usually much smaller than formal charges.", "by_the_cell's_charge": {"+1": {"guest": 2.79, "atom_that_it_replaces": 2.74, "nearest_neighbours": [{"element": "O", "count": 6, "mean_charge": -1.29, "in_the_perfect_crystal": -1.37}]}, "−1": {"guest": 1.86, "atom_that_it_replaces": 2.74, "nearest_neighbours": [{"element": "O", "count": 3, "mean_charge": -1.33, "in_the_perfect_crystal": -1.36}]}, "−3": {"guest": 0.78, "atom_that_it_replaces": 2.74, "nearest_neighbours": [{"element": "O", "count": 2, "mean_charge": -1.32, "in_the_perfect_crystal": -1.36}]}, "−5": {"guest": -0.4, "atom_that_it_replaces": 2.74, "nearest_neighbours": [{"element": "O", "count": 1, "mean_charge": -1.29, "in_the_perfect_crystal": -1.36}]}}}, "second_code": {"method": "Our DFT code repeated the stable states in r²SCAN as single points on VASP's structures and spins, with its own PAW files and its own energies of the elements. It then searched each for a lower electronic state, with the spin free and the atoms held. The structures, the band edges, any change in a larger supercell and any hydrogen-like estimate are taken from the first calculation, so those aren't checked.", "levels_above_valence_band": {"(+1/−1)": {"VASP_eV": 2.41, "dft_eV": 2.45, "difference_as_percent_of_the_gap": 0.8}, "(−1/−3)": {"VASP_eV": 4.68, "dft_eV": 4.7, "difference_as_percent_of_the_gap": 0.3}}, "formation_energy_from_the_elements_in_mid_gap": {"VASP_eV": 8.43, "dft_eV": 8.29, "difference_as_percent": -1.6}, "search_by_charge": {"+1": "It found no state more than 0.05 eV lower.", "−1": "It found no state more than 0.05 eV lower.", "−3": "It found no state more than 0.05 eV lower.", "−5": "It found no state more than 0.05 eV lower."}}, "g0w0": {"method": "Our DFT code ran G₀W₀ from r²SCAN, without spin–orbit coupling, on the host's own cell, with a k-mesh of 3×3×3, and on the defect's closed shells, with the supercell's 96 sites and one k-point. A closed shell's quasiparticle gives the level with the atoms held, and our own code corrects that for the cell's size, taking its charge as a point. VASP's energy of the relaxation that follows is added where an electron leaves, and subtracted where one arrives. A level that takes several electrons at once is the mean of its steps. These levels weren't converged in the cell's size or checked against measurements, and a d or f level can depend strongly on the functional from which G₀W₀ starts.", "host's_gap_eV": 6.45, "levels": {"(+1/−1)": {"r²SCAN's_level_as_percent_of_HSE06's_gap": 40, "G₀W₀'s_level_above_its_valence_band_eV": 2.54, "as_percent_of_its_gap": 39, "steps": [{"from_charge": 1, "to_charge": 0, "G₀W₀'s_level_with_the_atoms_held_eV": 5.22, "change_in_a_larger_supercell_eV": -0.06}, {"from_charge": -1, "to_charge": 0, "G₀W₀'s_level_with_the_atoms_held_eV": 1.14, "r²SCAN's_relaxation_energy_eV": 0.89, "change_in_a_larger_supercell_eV": -0.03}]}}}}, "HSE06": {"method": {"name": "HSE06 supercell at one k-point, with the atoms relaxed from where r²SCAN left them after a search in PBEsol, and from the structures that were supplied afterwards, and corrected for its size, with r²SCAN's changes of energy in a larger supercell of 192 atoms", "program": "Our DFT code, after the semilocal runs in VASP 6.6.1, with our own scripts for the search, the relaxations and the size correction", "known_error": "As it's run here, 19 levels of single donors were 0.10 eV from measured ones on average, or 32% of their mean depth. It gave no value for 1 more, which may be the harder ones. The tests of the method as it's run here weren't blind: the calculation, and our rules for which values count, were refined after results on those cases had been seen, though nothing was fitted to them. With an earlier build of VASP, no larger supercell and the atoms held, a blind test missed our pass mark on 20 donors, whose depths were 0.13 eV from measured ones on average (59% of the mean depth)."}, "values": {"host_band_gap_eV": 6.09, "stable_charges": null, "transition_levels": [{"charges": "+1/-1", "above_valence_band_eV": 2.55, "below_conduction_band_eV": 3.54}, {"charges": "-1/-3", "above_valence_band_eV": 4.81, "below_conduction_band_eV": 1.28}, {"charges": "-3/-5", "above_valence_band_eV": null, "below_conduction_band_eV": null}]}}, "DD-RSH-CAM": {"method": {"name": "DD-RSH-CAM supercell at one k-point, with the atoms relaxed from where r²SCAN left them after a search in PBEsol, and from the structures that were supplied afterwards, and corrected for its size, with r²SCAN's changes of energy in a larger supercell of 192 atoms", "program": "Our DFT code, after the semilocal runs in VASP 6.6.1, with our own scripts for the search, the relaxations and the size correction", "known_error": "As it's run here, 20 levels of single donors were 0.15 eV from measured ones on average, or 50% of their mean depth, and mostly too deep. The tests of the method as it's run here weren't blind: the calculation, and our rules for which values count, were refined after results on those cases had been seen, though nothing was fitted to them. With an earlier build of VASP, no larger supercell and the atoms held, a blind test missed our pass mark on 17 donors, whose depths were 0.19 eV from measured ones on average (79% of the mean depth)."}, "values": {"host_band_gap_eV": 7.12, "stable_charges": null, "transition_levels": [{"charges": "+1/-1", "above_valence_band_eV": 3.3, "below_conduction_band_eV": 3.82}, {"charges": "-1/-3", "above_valence_band_eV": 5.53, "below_conduction_band_eV": 1.6}, {"charges": "-3/-5", "above_valence_band_eV": null, "below_conduction_band_eV": null}]}}}, "formation_energy_from_the_elements_in_mid_gap": {"about": "The guest comes from its element at 0 K, and any atom that it replaces returns to its own, so no compound limits their chemical potentials. The Fermi level is in the middle of HSE06's gap, and each method has its own lowest charge there. The elements have r²SCAN's structures and magnetic orders in each method, but for weak moments and moves worth under 0.05 eV, and any change that r²SCAN found in a larger supercell is added in each. Unless it's noted otherwise, the r²SCAN and rev-vdW-DF2 values are VASP's, shifted by our DFT code's difference from it on single points in r²SCAN. The HSE06 value comes from the same code and supercells as its levels, with no dispersion forces. The rev-vdW-DF2 value comes from single points in VASP on r²SCAN's structures and spins, at each charge within 0.5 eV of the lowest in r²SCAN. HSE06's and rev-vdW-DF2's formation energies haven't been checked against measurements.", "r²SCAN": {"program": "VASP, shifted towards our DFT code", "charge": -1, "energy_eV": 8.29}, "HSE06": {"no_value": "It isn't settled in this method."}, "rev-vdW-DF2": {"program": "VASP, shifted towards our DFT code", "charge": -1, "energy_eV": 7.57}, "agreement": {"on_the_sign": "they agree", "spread_eV": 0.72, "spread_as_percent_of_the_mean_size": 9}}, "explaining_quantities": {"about": "These are for the first supercell, and the charges that came out stable, except those whose energy is only an estimate. Each functional relaxes from the last one's structure, and stops once it's predicted to gain under 8 meV more (16 in r²SCAN, after its first step), so distances may be a few hundredths of an Å off its own minimum, or still the last one's. One k-point can split bonds that should be equal, by as much as 6% for a soft centre in a narrow gap, and so a splitting of that size doesn't show a real distortion. A guest's move off its site may be false too. Orbitals are Kohn–Sham ones at the supercell's one k-point, which misses the band edges, and count from that functional's own valence-band top with no correction for the cell's charge, so they aren't transition levels. The nearest atoms needn't all be bonded.", "host_band_edges_on_r²SCAN's_structure_with_the_mean_potentials_aligned": {"r²SCAN": {"valence_band_top_eV": 0.0, "conduction_band_bottom_eV": 4.9}, "HSE06": {"valence_band_top_eV": -0.73, "conduction_band_bottom_eV": 5.36}}, "host_static_permittivity_in_r²SCAN_principal_values": [19.2, 22.0, 23.7], "r²SCAN": {"moments_and_shares": "within VASP's atomic spheres", "nearest_atoms_of_the_replaced_atom_Å": {"O": [2.03, 2.11, 2.13, 2.13, 2.14, 2.23, 2.26]}, "by_charge": {"+1": {"nearest_atoms_Å": {"O": [1.81, 1.84, 1.88, 1.88, 1.9, 2.03, 2.98]}, "guest_off_its_site_Å": 0.28, "largest_move_of_a_host_atom_Å": 0.45, "the_cell's_moment_μB": 0, "highest_filled_orbital": {"eV": -0.06, "percent_on_the_guest": 0}, "lowest_empty_orbital": {"eV": 3.71, "percent_on_the_guest": 29}}, "-1": {"nearest_atoms_Å": {"O": [1.83, 1.86, 1.91, 2.48, 2.49, 2.67, 2.77]}, "guest_off_its_site_Å": 0.38, "largest_move_of_a_host_atom_Å": 0.32, "the_cell's_moment_μB": 0, "highest_filled_orbital": {"eV": 0.95, "percent_on_the_guest": 27}, "lowest_empty_orbital": {"eV": 5.0, "percent_on_the_guest": 0}}, "-3": {"no_atom_moved_in_this_functional": true, "nearest_atoms_Å": {"O": [1.83, 1.9, 2.69, 2.75, 2.79, 2.91, 3.01]}, "guest_off_its_site_Å": 0.82, "largest_move_of_a_host_atom_Å": 1.08, "the_cell's_moment_μB": 0, "highest_filled_orbital": {"eV": 2.76, "percent_on_the_guest": 42}, "lowest_empty_orbital": {"eV": 4.94, "percent_on_the_guest": 4}}, "-5": {"is_settled": false, "no_atom_moved_in_this_functional": true, "nearest_atoms_Å": {"O": [2.0, 2.73, 2.92, 3.0], "Hf": [2.77, 2.9, 2.94]}, "guest_off_its_site_Å": 1.26, "largest_move_of_a_host_atom_Å": 2.22, "the_cell's_moment_μB": 0, "highest_filled_orbital": {"eV": 1.96, "percent_on_the_guest": 41}, "lowest_empty_orbital": {"eV": 4.63, "percent_on_the_guest": 22}}}}, "HSE06": {"moments_and_shares": "Hirshfeld's and Voronoi's, in our DFT code", "nearest_atoms_of_the_replaced_atom_Å": {"O": [2.03, 2.11, 2.13, 2.13, 2.14, 2.23, 2.25]}, "by_charge": {"+1": {"is_settled": false, "nearest_atoms_Å": {"O": [1.79, 1.82, 1.85, 1.87, 1.87, 2.02, 2.98]}, "guest_off_its_site_Å": 0.28, "largest_move_of_a_host_atom_Å": 0.48, "the_cell's_moment_μB": 0, "highest_filled_orbital": {"eV": -0.05, "percent_on_the_guest": 0}, "lowest_empty_orbital": {"eV": 5.28, "percent_on_the_guest": 22}}, "-1": {"is_settled": false, "nearest_atoms_Å": {"O": [1.83, 1.85, 1.89, 2.48, 2.48, 2.65, 2.76]}, "guest_off_its_site_Å": 0.38, "largest_move_of_a_host_atom_Å": 0.31, "the_cell's_moment_μB": 0, "highest_filled_orbital": {"eV": 1.26, "percent_on_the_guest": 30}, "lowest_empty_orbital": {"eV": 6.18, "percent_on_the_guest": 0}}, "-3": {"is_settled": false, "nearest_atoms_Å": {"O": [1.82, 1.89, 2.68, 2.74, 2.77, 2.91], "Hf": [3.01]}, "guest_off_its_site_Å": 0.82, "largest_move_of_a_host_atom_Å": 1.08, "the_cell's_moment_μB": 0, "highest_filled_orbital": {"eV": 3.12, "percent_on_the_guest": 46}, "lowest_empty_orbital": {"eV": 6.08, "percent_on_the_guest": 8}}, "-5": {"is_settled": false, "nearest_atoms_Å": {"O": [1.98, 2.72, 2.92, 2.98], "Hf": [2.78, 2.9, 2.94]}, "guest_off_its_site_Å": 1.26, "largest_move_of_a_host_atom_Å": 2.21, "the_cell's_moment_μB": 0, "highest_filled_orbital": {"eV": 2.37, "percent_on_the_guest": 49}, "lowest_empty_orbital": {"eV": 5.84, "percent_on_the_guest": 23}}}}, "DD-RSH-CAM": {"moments_and_shares": "Hirshfeld's and Voronoi's, in our DFT code", "nearest_atoms_of_the_replaced_atom_Å": {"O": [2.03, 2.11, 2.12, 2.13, 2.14, 2.23, 2.27]}, "by_charge": {"+1": {"is_settled": false, "nearest_atoms_Å": {"O": [1.78, 1.81, 1.83, 1.85, 1.86, 2.02, 3.01]}, "guest_off_its_site_Å": 0.28, "largest_move_of_a_host_atom_Å": 0.5, "the_cell's_moment_μB": 0, "highest_filled_orbital": {"eV": -0.06, "percent_on_the_guest": 0}, "lowest_empty_orbital": {"eV": 6.52, "percent_on_the_guest": 20}}, "-1": {"is_settled": false, "nearest_atoms_Å": {"O": [1.8, 1.83, 1.86, 2.51, 2.53, 2.67, 2.81]}, "guest_off_its_site_Å": 0.41, "largest_move_of_a_host_atom_Å": 0.31, "the_cell's_moment_μB": 0, "highest_filled_orbital": {"eV": 1.54, "percent_on_the_guest": 34}, "lowest_empty_orbital": {"eV": 7.21, "percent_on_the_guest": 0}}, "-3": {"is_settled": false, "nearest_atoms_Å": {"O": [1.8, 1.87, 2.71, 2.78, 2.82, 2.91], "Hf": [3.01]}, "guest_off_its_site_Å": 0.83, "largest_move_of_a_host_atom_Å": 1.09, "the_cell's_moment_μB": 0, "highest_filled_orbital": {"eV": 3.54, "percent_on_the_guest": 48}, "lowest_empty_orbital": {"eV": 7.13, "percent_on_the_guest": 6}}, "-5": {"is_settled": false, "nearest_atoms_Å": {"O": [1.96, 2.72, 2.93, 3.02], "Hf": [2.78, 2.92, 2.93]}, "guest_off_its_site_Å": 1.25, "largest_move_of_a_host_atom_Å": 2.22, "the_cell's_moment_μB": 0, "highest_filled_orbital": {"eV": 2.67, "percent_on_the_guest": 50}, "lowest_empty_orbital": {"eV": 6.86, "percent_on_the_guest": 23}}}}}, "structure": {"host": {"relaxed_in": "r²SCAN", "relaxed_by": "our DFT code", "cell": {"a": 5.246, "b": 5.03, "c": 5.059}, "sites": [["Hf", "4a", 0.0325, 0.2329, 0], ["O", "4a", 0.1329, 0.4299, 0.3604], ["O", "4a", 0.2322, 0.9611, 0.75]], "starting_structure": "a calculated one from the Materials Project"}, "defect_in_r²SCAN": {"supercell_vectors_Å": [[10.492, 0.0, 0.0], [5.246, -10.06, 0.0], [5.246, 0.0, -10.118]], "the_16_nearest_atoms_from_the_guest_by_charge_Å": {"+1": [["O", -1.0, 1.28, -0.79], ["O", 0.33, 0.89, 1.58], ["O", 0.49, -1.2, -1.36], ["O", 1.52, 0.84, -0.73], ["O", -1.36, -1.01, 0.85], ["O", 1.11, -1.35, 1.03], ["O", -2.09, -1.37, -1.62], ["Hf", 2.16, -0.1, 2.39], ["O", -2.28, 1.59, 1.68], ["Hf", 2.02, -0.12, -2.66], ["Hf", -0.5, -2.43, 2.31], ["Hf", 2.46, -2.54, -0.1], ["Hf", 2.44, 2.6, -0.13], ["O", 0.34, 0.9, -3.44], ["Hf", -0.54, 2.61, 2.41], ["Hf", -0.63, -2.45, -2.66]], "-1": [["O", -0.9, 1.44, -0.68], ["O", 0.43, 0.69, 1.67], ["O", 1.63, 0.64, -0.75], ["O", -1.61, -1.39, 1.27], ["O", 1.19, -1.78, 1.27], ["O", 1.14, -1.93, -1.46], ["O", -1.82, -1.51, -1.45], ["O", -2.19, 1.34, 1.78], ["Hf", 2.19, -0.41, 2.46], ["O", 0.43, 0.63, -3.29], ["Hf", 2.17, -0.43, -2.59], ["Hf", 2.55, 2.36, -0.04], ["Hf", -0.48, 2.37, 2.49], ["Hf", -0.42, 2.33, -2.6], ["Hf", -2.74, 2.33, -0.03], ["Hf", -0.45, -2.66, 2.43]], "-3": [["O", -1.13, 1.01, -1.02], ["O", 1.58, 0.27, -1.03], ["O", 0.2, -0.1, 2.68], ["O", 1.12, -2.21, 1.21], ["O", -1.73, -1.85, 1.16], ["O", -2.24, 0.88, 1.63], ["O", 1.05, -2.34, -1.57], ["Hf", 2.35, 1.9, -0.09], ["Hf", -0.49, 1.79, 2.4], ["O", -1.94, -1.92, -1.56], ["O", 0.79, 2.91, -1.39], ["Hf", 2.08, -0.87, 2.48], ["O", 1.07, 2.97, 1.18], ["Hf", -0.54, 1.95, -2.75], ["O", 2.84, 0.87, 1.71], ["Hf", -2.83, 1.94, -0.17]], "-5, not settled": [["O", 1.51, 0.88, -0.96], ["O", 2.58, -0.73, 0.49], ["Hf", -0.08, 1.58, -2.28], ["Hf", -2.46, 1.49, 0.32], ["O", -1.9, 0.49, 2.16], ["Hf", 2.17, -0.97, -1.73], ["O", -1.25, -2.25, 1.54], ["O", 0.71, -0.42, 2.93], ["O", -1.49, -2.37, -1.2], ["Hf", -0.1, 1.39, 2.79], ["O", 0.75, -0.17, -3.08], ["O", -3.17, -0.24, -0.4], ["O", 1.51, 2.47, 1.49], ["Hf", 2.95, 1.28, 0.52], ["O", -1.57, 2.68, -1.03], ["O", 1.38, -2.77, -1.07]]}}}, "notes": {"on all the methods": ["Charges from +1 to −5 were calculated, in a supercell of 96 atoms whose images lie 10.5 Å apart. There, at one mean-value k-point, away from Γ, VASP relaxed 36 defect structures with PBEsol, and then, with r²SCAN, the best at each charge that the defect held. A relaxation stops, often at its first step in the second functional, once it is predicted to gain under 4 meV more in the first or 8 meV in the second (16 after its first step), and that gain is counted. One that runs out of steps may have up to 50 meV left. The size correction (after Kumagai and Oba) uses a static permittivity of 19 to 24 by axis. Of the structures in PBEsol, 12 began from random distortions, at charges of +1, 0 and −1. Where PBEsol left other forms near the best there, the lowest few were relaxed in r²SCAN too. Last, three in PBEsol began from the best structure of a nearby charge. That stage found no clearly lower state that is counted. After all that, four more structures were supplied, since other runs of ours suggested a lower state or a further stable charge. At −3 and −5 there were two that we had relaxed from the same defect's structure in a like crystal. At −2 and −4 there were two that we had relaxed from the structure that was supplied at the next charge. Each was relaxed in r²SCAN in the first supercell and, if it was sound there, in the larger one, which decides. At −2, −3, −4 and −5 it gave the only state that the defect holds by itself in r²SCAN. This study's search in PBEsol hadn't reached −2, −3, −4 and −5.", "Only the nearest neighbours are listed, so longer bonds may be left out.", "Every value leaves out spin–orbit coupling, which in r²SCAN narrows the host's gap by 0.05 eV (1%).", "The host was relaxed with its symmetry kept. On a coarser k-mesh that both codes took, VASP's gap with the supercell's PAW files differs from our DFT code's in HSE06 by −0.092 eV (−1.5%), and in DD-RSH-CAM by −0.169 eV (−2.4%). The conduction-band bottom is set by our DFT code's gap, so depths below it from VASP's cells would change by as much against VASP's own.", "DD-RSH-CAM's share of exact exchange comes from the electronic permittivity in r²SCAN, and wasn't made self-consistent. Fitted to the screening in the random-phase approximation on r²SCAN's bands, its inverse range is 1.53 Å⁻¹.", "The search can still miss a lower structure. In 91 settled defects of a random sample, twelve further random starting structures at each charge that they held lowered the least energy at some Fermi level by over 0.1 eV in 11, in r²SCAN's first supercell. The median of those falls was 0.4 eV (17% of the gap), and the largest 1.9 eV. Counting unstable charges too, 27 of 424 states fell by over 0.1 eV. This record's values include no such further random structures.", "To scale any error here, 0.1 eV is 1.6% of this crystal's gap in HSE06. The tests and other runs of ours that the methods' notes cite mostly used earlier builds of the programs."], "on r²SCAN": ["Aligned by the mean electrostatic potential, HSE06's valence-band top lies 0.73 eV below r²SCAN's, and its conduction-band bottom 0.46 eV above r²SCAN's, whose gap is 4.90 eV with the supercell's settings. Unless it is said below, a deep level stays put while those edges move, so its depth changes by that edge's shift.", "With r²SCAN, VASP also relaxed the states that are stable or nearly so in a larger supercell, of 192 atoms whose images lie 14.3 Å apart, and corrected them likewise. That changed their energies by +0.06 eV at +1, 0.00 eV at 0, −0.02 eV at −1, −0.03 eV at −2, −0.05 eV at −3, −0.02 eV at −4 and +0.17 eV at −5. The results include those changes, while the structures and the relaxation that follows a capture are the first cell's. Any other charge takes the change of the nearest one that was repeated. Counting from the valence-band top, the first cell alone gave (+1/−1) at 2.45 eV; (−1/−3) at 4.70 eV; (−3/−5) at 5.05 eV. Not all of that is settled. A still larger cell might move (−3/−5) by up to as much again, either way.", "The level (+1/−1) takes more than one electron at once (negative U), and there the charge 0 lies 0.34 eV higher. The level (−1/−3) takes more than one electron at once (negative U), and there the charge −2 lies 0.41 eV higher.", "At a charge of +1, it has 6 O at 1.81 to 2.03 Å, where Hf had 7 O at 2.03 to 2.24 Å (of which 1 O is now 2.98 Å away), and lies 0.3 Å off the site. At a charge of −1, it has 3 O at 1.83 to 1.91 Å, where Hf had 7 O at 2.03 to 2.24 Å (of which 4 O are now 2.48 to 2.77 Å away), and lies 0.4 Å off the site. At a charge of −3, it has 2 O at 1.83 to 1.90 Å, where Hf had 7 O at 2.03 to 2.24 Å (of which 5 O are now 2.69 to 3.14 Å away), and lies 0.8 Å off the site, and one O atom has moved 1.1 Å away from the defect's site. At a charge of −5, it has 1 O at 2.00 Å, where Hf had 7 O at 2.03 to 2.24 Å (of which 6 O are now 2.73 to 3.62 Å away), and lies 1.3 Å off the site, and one O atom has moved 2.2 Å off its site.", "At a charge of +1 the defect can capture an electron from the conduction-band bottom, which frees 3.34 eV. The atoms then move, by 5.3 amu^½ Å in mass-weighted distance, and give 2.10 eV to phonons, so the emission peaks at 1.24 eV. Of that relaxation, 0.30 eV is the correction for the cell's size, mostly for the ions' polarisation beyond it. The motion and its forces are only those within the cell. By the forces that set off that motion, the phonons' mean energy is 55 meV, and so the Huang–Rhys factor is 38. That makes the band 0.80 eV wide at half its height in the cold, and 0.90 eV at 300 K. The two states' parabolas cross 0.18 eV up, which is the classical barrier to capture without light. Any error in HSE06's gap passes into these energies. This capture is at the level (+1/0), 2.75 eV above the valence-band top and 3.34 eV below the conduction-band bottom. That isn't among the levels above, since the state at a charge of 0 misses being stable by 0.34 eV where it comes nearest. In that state, with one unpaired electron and 61% of the atoms' spin on one As and two O, it has 5 O at 1.81 to 2.22 Å, where Hf had 7 O at 2.03 to 2.24 Å (of which 2 O are now 2.55 to 2.80 Å away), and lies 0.3 Å off the site. Stiff modes rule the phonons' mean energy, so the Huang–Rhys factor is a lower bound. The electron is taken from its band's edge, though by this method it first traps itself in this crystal, by 0.36 eV, which would lower the zero-phonon line by as much. In our tests of an earlier version of this method in GaN, emission peaks were 0.15 to 0.9 eV too low, or 4 to 26% of its gap.", "At a charge of −5 the correction for the cell's size is 1.8 eV. It takes the charge as a point, and hasn't been tested here at so high a charge, so what rests on that state is less sure than usual. The study stops at a charge of −5, though the defect may have room for more electrons. So a level may be missing, and the formation energy too high where the Fermi level is high.", "At a charge of −5, but for the move of the conduction-band bottom to HSE06's, electrons are bound hardly more deeply than in the perfect crystal, if at all, and may lie on the host. So that charge isn't counted. Whether a charge more negative than −3 is stable isn't known, since that turns on an energy that this method can't give.", "These numbers aren't settled, and are only for information. With the Fermi level at the valence-band top, the formation energy came out at 18.78 eV at a charge of −4 and 23.67 eV at −5. Counted from the valence-band top, the runs put the level (−3/−5) at 5.17 eV.", "O₂ is taken as no richer than at 1000 K and 1 bar, and all else is at 0 K. With the Fermi level less than 0.84 eV above the valence-band top, or less than 2.11 eV below the conduction-band bottom, its energy is below zero, so it would form until it had pushed the Fermi level back.", "HSE06 often makes so wide a gap too narrow, by a few tenths of an eV or, in the widest, by over 2 eV, so levels may lie further from one edge or both than is given, and one just inside the true gap may be missed. The edges' error also passes into the formation energies of charged states, and of those with a shallow or localised carrier.", "The chemical potentials rest on energies at 0 K in r²SCAN, by our DFT code, of the elements, the host and any competing phases, each relaxed within its symmetry and searched for lower magnetic states in small cells. Those phases were picked from lists of known and predicted crystals by earlier calculations and learned potentials' estimates, so one may have been missed. Unmeasured cells that seem to be only the host with a little of the guest weren't counted.", "The potentials depend on a compound of which our lists have no measured structure. If it isn't really so stable, the defect would usually cost less."], "on HSE06": ["Our DFT code then relaxed the perfect cell and eight of the defect's structures in HSE06, on the same lattice. The perfect cell's atoms moved by up to 0.01 Å, which gained 0.01 eV, and the defect's structures were given the same moves beforehand. The valence-band top and the gap of 6.09 eV are HSE06's by our DFT code for the crystal's own cell, whose atoms were relaxed likewise, but on a k-mesh and with its symmetry kept. That widened the gap by 0.01 eV.", "The study in r²SCAN has these doubts. At a charge of −5, but for the move of the conduction-band bottom to HSE06's, electrons are bound hardly more deeply than in the perfect crystal, if at all, and may lie on the host. So that charge isn't counted. Whether a charge more negative than −3 is stable isn't known, since that turns on an energy that this method can't give. The hybrid started only from what was supplied, and from that study's structures, so a level beside a charge of −5 isn't settled here either.", "At each structure's end our DFT code searched for a lower electronic state, with the net spin free. The atoms were held in that search, so it can miss a state that is lower only once they have moved. For the states that count it found none more than 0.03 eV lower.", "Last, this hybrid relaxed the defect straight from each supplied structure. At −2, −3, −4 and −5 that gave the state that counts, whose gain on relaxing is from there.", "With r²SCAN, VASP also relaxed the states that are stable or nearly so in a larger supercell, of 192 atoms whose images lie 14.3 Å apart, and corrected them likewise. That changed their energies by +0.06 eV at +1, 0.00 eV at 0, −0.02 eV at −1, −0.03 eV at −2, −0.05 eV at −3, −0.02 eV at −4 and +0.17 eV at −5. HSE06 wasn't run in that cell, and its energies at those charges are given the same changes. A still larger cell might move a level by up to as much again, either way. Any other charge takes the change of the nearest one that was repeated.", "As the Fermi level rises through the gap, the defect's charge seems to go from +1 to −1, then −3, then −5. (+1/−1) lies 2.55 eV above the valence-band top and 3.54 eV below the conduction-band bottom. It takes more than one electron at once (negative U), and there the charge 0 lies 0.44 eV higher. (−1/−3) lies 4.81 eV above the valence-band top and 1.28 eV below the conduction-band bottom. It takes more than one electron at once (negative U), and there the charge −2 lies 0.50 eV higher. (−3/−5) isn't settled, and came out 5.36 eV above the valence-band top and 0.73 eV below the conduction-band bottom. It takes more than one electron at once (negative U), and there the charge −4 lies 0.31 eV higher.", "Counting from the valence-band top, the study from r²SCAN's energies, in HSE06's gap of 6.08 eV on r²SCAN's structure, has (+1/−1) at 2.41 eV; (−1/−3) at 4.68 eV; (−3/−5) at 5.16 eV. Not all of that study's levels are settled.", "At a charge of +1, it has 6 O at 1.79 to 2.02 Å, where Hf had 7 O at 2.03 to 2.24 Å (of which 1 O is now 2.98 Å away), and lies 0.3 Å off the site. At a charge of −1, it has 3 O at 1.83 to 1.89 Å, where Hf had 7 O at 2.03 to 2.24 Å (of which 4 O are now 2.48 to 2.76 Å away), and lies 0.4 Å off the site. At a charge of −3, it has 2 O at 1.82 to 1.89 Å, where Hf had 7 O at 2.03 to 2.24 Å (of which 5 O are now 2.68 to 3.14 Å away), and lies 0.8 Å off the site, and one O atom has moved 1.1 Å away from the defect's site. At a charge of −5, it has 1 O at 1.98 Å, where Hf had 7 O at 2.03 to 2.24 Å (of which 6 O are now 2.72 to 3.60 Å away), and lies 1.3 Å off the site, and one O atom has moved 2.2 Å off its site.", "The defect's own relaxation in HSE06 gained 0.03 eV at +1, 0.03 eV at 0, 0.02 eV at −1, 0.03 eV at −2, 0.01 eV at −3, 0.02 eV at −4 and 0.02 eV at −5.", "The following capture's numbers are only for information, and aren't settled, since one of its two states isn't counted as stable. At a charge of +1 the defect can capture an electron from the conduction-band bottom, which frees 3.10 eV. The atoms then move, by 5.8 amu^½ Å in mass-weighted distance, and give 2.37 eV to phonons, so the emission peaks at 0.73 eV. Of that relaxation, 0.30 eV is the correction for the cell's size, mostly for the ions' polarisation beyond it. The motion and its forces are only those within the cell. By the forces that set off that motion, the phonons' mean energy is 56 meV, and so the Huang–Rhys factor is 42. That makes the band 0.86 eV wide at half its height in the cold, and 0.96 eV at 300 K. The two states' parabolas cross 0.06 eV up, which is the classical barrier to capture without light. Any error in HSE06's gap passes into these energies. This capture is at the level (+1/0), 3.00 eV above the valence-band top and 3.10 eV below the conduction-band bottom. That isn't among the levels above, since the state at a charge of 0 misses being stable by 0.44 eV where it comes nearest. In that state, with one unpaired electron and 50% of the atoms' spin on one As and one O, it has 5 O at 1.77 to 2.26 Å, where Hf had 7 O at 2.03 to 2.24 Å (of which 2 O are now 2.63 to 2.79 Å away), and lies 0.4 Å off the site.", "At a charge of −5 the correction for the cell's size is 2.3 eV. It takes the charge as a point, and hasn't been tested here at so high a charge, so what rests on that state is less sure than usual. The study stops at a charge of −5, though the defect may have room for more electrons. So a level may be missing where the Fermi level is high.", "HSE06 often makes so wide a gap too narrow, by a few tenths of an eV or, in the widest, by over 2 eV, so levels may lie further from one edge or both than is given, and one just inside the true gap may be missed."], "on DD-RSH-CAM": ["Our DFT code then relaxed the perfect cell and eight of the defect's structures in DD-RSH-CAM, on the same lattice. The perfect cell's atoms moved by up to 0.01 Å, which gained 0.03 eV, and the defect's structures were given the same moves beforehand. The valence-band top and the gap of 7.12 eV are DD-RSH-CAM's by our DFT code for the crystal's own cell, whose atoms were relaxed likewise, but on a k-mesh and with its symmetry kept. That widened the gap by 0.03 eV. DD-RSH-CAM's share of exact exchange falls from 100% at short range to 21% at long range, which is the inverse of the crystal's electronic permittivity, and is half way between at 0.3 Å. Where a band edge is made of d levels whose shell isn't full, DD-RSH-CAM's gap can be far too wide: by 1 to 3 eV in the monoxides from MnO to NiO (Liu et al., 2020, J. Phys.: Condens. Matter 32, 015502). In our tests it is 0.7 eV too wide in TiO₂, whose shell is empty, and in LiCoO₂, whose cobalt has no moment, it is 6.5 eV where HSE06 gives 4.2.", "The study in r²SCAN has these doubts. At a charge of −5, but for the move of the conduction-band bottom to HSE06's, electrons are bound hardly more deeply than in the perfect crystal, if at all, and may lie on the host. So that charge isn't counted. Whether a charge more negative than −3 is stable isn't known, since that turns on an energy that this method can't give. The hybrid started only from what was supplied, and from that study's structures, so a level beside a charge of −5 isn't settled here either.", "At each structure's end our DFT code searched for a lower electronic state, with the net spin free. The atoms were held in that search, so it can miss a state that is lower only once they have moved. For the states that count it found none more than 0.03 eV lower.", "Last, this hybrid relaxed the defect straight from each supplied structure. At −2, −3, −4 and −5 that gave the state that counts, whose gain on relaxing is from there.", "With r²SCAN, VASP also relaxed the states that are stable or nearly so in a larger supercell, of 192 atoms whose images lie 14.3 Å apart, and corrected them likewise. That changed their energies by +0.06 eV at +1, 0.00 eV at 0, −0.02 eV at −1, −0.03 eV at −2, −0.05 eV at −3, −0.02 eV at −4 and +0.17 eV at −5. DD-RSH-CAM wasn't run in that cell, and its energies at those charges are given the same changes. A still larger cell might move a level by up to as much again, either way. Any other charge takes the change of the nearest one that was repeated.", "As the Fermi level rises through the gap, the defect's charge seems to go from +1 to −1, then −3, then −5. (+1/−1) lies 3.30 eV above the valence-band top and 3.82 eV below the conduction-band bottom. It takes more than one electron at once (negative U), and there the charge 0 lies 0.53 eV higher. (−1/−3) lies 5.53 eV above the valence-band top and 1.60 eV below the conduction-band bottom. It takes more than one electron at once (negative U), and there the charge −2 lies 0.53 eV higher. (−3/−5) isn't settled, and came out 6.01 eV above the valence-band top and 1.11 eV below the conduction-band bottom. It takes more than one electron at once (negative U), and there the charge −4 lies 0.32 eV higher.", "Counting from the valence-band top, the study from r²SCAN's energies, in HSE06's gap of 6.1 eV, has (+1/−1) at 2.41 eV; (−1/−3) at 4.68 eV; (−3/−5) at 5.16 eV. That puts (+1/−1) 3.68 eV, (−1/−3) 1.40 eV and (−3/−5) 0.92 eV below HSE06's conduction-band bottom. Not all of that study's levels are settled.", "At a charge of +1, it has 6 O at 1.78 to 2.02 Å, where Hf had 7 O at 2.03 to 2.25 Å (of which 1 O is now 3.01 Å away), and lies 0.3 Å off the site. At a charge of −1, it has 3 O at 1.80 to 1.86 Å, where Hf had 7 O at 2.03 to 2.25 Å (of which 4 O are now 2.51 to 2.81 Å away), and lies 0.4 Å off the site. At a charge of −3, it has 2 O at 1.80 to 1.87 Å, where Hf had 7 O at 2.03 to 2.25 Å (of which 5 O are now 2.71 to 3.16 Å away), and lies 0.8 Å off the site, and one O atom has moved 1.1 Å away from the defect's site. At a charge of −5, it has 1 O at 1.96 Å, where Hf had 7 O at 2.03 to 2.25 Å (of which 6 O are now 2.72 to 3.61 Å away), and lies 1.3 Å off the site, and one O atom has moved 2.2 Å off its site.", "The defect's own relaxation in DD-RSH-CAM gained 0.08 eV at +1, 0.04 eV at 0, 0.04 eV at −1, 0.04 eV at −2, 0.03 eV at −3, 0.04 eV at −4 and 0.02 eV at −5.", "The following capture's numbers are only for information, and aren't settled, since one of its two states isn't counted as stable. At a charge of −5 the defect can capture a hole from the valence-band top, which frees 5.69 eV. The atoms then rearrange, by 18.5 amu^½ Å in mass-weighted distance, and give 2.10 eV to phonons, so the emission peaks at 3.59 eV. Of that relaxation, 0.15 eV is the correction for the cell's size, mostly for the ions' polarisation beyond it. The motion and its forces are only those within the cell. An atom moves by 1.5 Å or more, even to the nearest copy of the final structure. Any error in DD-RSH-CAM's gap passes into these energies. So this capture's relaxation may include a step from one well to another, which one pair of parabolas doesn't describe, and no phonon energy, Huang–Rhys factor, barrier or width is given. This capture is at the level (−4/−5), 5.69 eV above the valence-band top and 1.43 eV below the conduction-band bottom. That isn't among the levels above, since the state at a charge of −4 misses being stable by 0.32 eV where it comes nearest. In that state, with one unpaired electron and 51% of the atoms' spin on one As and one Hf, it has 2 O at 1.92 to 2.03 Å, where Hf had 7 O at 2.03 to 2.25 Å (of which 5 O are now 2.47 to 3.40 Å away), and lies 1.0 Å off the site, and one O atom has moved 1.0 Å away from the defect's site.", "At a charge of −5 the correction for the cell's size is 2.3 eV. It takes the charge as a point, and hasn't been tested here at so high a charge, so what rests on that state is less sure than usual. The study stops at a charge of −5, though the defect may have room for more electrons. So a level may be missing where the Fermi level is high."]}, "run_times": ["HSE06 single point, with a search for lower states, in our DFT code (96 atoms): 877 s on 8 vCPUs (AMD EPYC).", "HSE06 relaxation, with a search for lower states, in our DFT code (96 atoms): 593 s on 8 vCPUs (AMD EPYC).", "HSE06 band edges of the host in our DFT code (12 atoms): 23 s on 16 vCPUs (AMD EPYC).", "HSE06 relaxation of the host's own cell in our DFT code (12 atoms): 108 s on 8 vCPUs (Intel Xeon).", "HSE06 band edges of the host in our DFT code (12 atoms): 85 s on 8 vCPUs (Intel Xeon).", "HSE06 relaxation, with a search for lower states, in our DFT code, 4 runs (96 atoms): 22 to 46 s each on one H200.", "DD-RSH-CAM single point, with a search for lower states, in our DFT code (96 atoms): 1,168 s on 8 vCPUs (AMD EPYC).", "DD-RSH-CAM relaxation, with a search for lower states, in our DFT code (96 atoms): 1,048 s on 8 vCPUs (AMD EPYC).", "DD-RSH-CAM band edges of the host in our DFT code (12 atoms): 36 s on 16 vCPUs (AMD EPYC).", "DD-RSH-CAM relaxation of the host's own cell in our DFT code (12 atoms): 129 s on 8 vCPUs (AMD EPYC).", "DD-RSH-CAM band edges of the host in our DFT code (12 atoms): 186 s on 8 vCPUs (Intel Xeon).", "DD-RSH-CAM relaxation, with a search for lower states, in our DFT code, 4 runs (96 atoms): 37 to 73 s each on one H200.", "HSE06 relaxation, with a search for lower states, in our DFT code, 4 runs (96 atoms): 23 to 38 s each on one H100.", "HSE06 single point, with a search for lower states, in our DFT code (96 atoms): 19 s on one H200.", "DD-RSH-CAM relaxation, with a search for lower states, in our DFT code, 4 runs (96 atoms): 39 to 63 s each on one H100.", "DD-RSH-CAM single point, with a search for lower states, in our DFT code (96 atoms): 70 s on one H100.", "HSE06 single point of a reference in our DFT code, 2 runs (2 atoms): 57 to 61 s each on 8 vCPUs (AMD EPYC).", "r²SCAN single point, with a search for lower states, in our DFT code, 5 runs (96 atoms): 67 to 367 s each on 8 vCPUs (AMD EPYC, Intel Xeon).", "r²SCAN single point of a reference in our DFT code, 2 runs (2 atoms): 6 to 7 s each on 8 vCPUs (AMD EPYC).", "G₀W₀ of the host in our DFT code (12 atoms): 14 s on 16 vCPUs (AMD EPYC).", "G₀W₀ of a doped supercell in our DFT code, 4 runs (96 atoms): 111 to 207 s each on 16 vCPUs (AMD EPYC, Intel Xeon)."]}